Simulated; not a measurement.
{"formula": "CdGa2Se4", "space_group": "I-4", "property": "Seebeck coefficient against doping and temperature", "of": {"carriers": "electrons"}, "method": {"name": "Boltzmann equation at a constant relaxation time, on r²SCAN's bands with spin–orbit coupling and without rVV10", "program": "The DFT code and BoltzTraP2 26.3.1", "known_error": "In our only tests with gaps over 1 eV in r²SCAN, on three oxides and TiCoSb, whose gaps reach 2.2 eV, it fell short of all 14 measured coefficients, typically by a third."}, "notes": ["BoltzTraP2 interpolated the bands from 206 k-points that symmetry leaves distinct, and misses further points near the edges by about 1 meV.", "Each mass is that of one parabolic band with as many electrons and the same conductivity or Seebeck coefficient.", "The values without an axis are for grains of all orientations side by side.", "While one sign of carrier conducts, the coefficient depends on how the relaxation time changes with energy, and not on its length. The second set of values has scattering in proportion to the density of states, which in doped crystals missed measurements by more, nearly always falling short, and sometimes had the wrong sign.", "Doping only moves the Fermi level in the static crystal's bands, which is crude at 10²¹ per cm³. Phonon drag and polarons are left out, and whether the crystal can be so doped or so heated isn't calculated.", "The remaining notes are on the crystal's structure and ground state.", "The gap in r²SCAN+rVV10 is typically 20 to 30% too narrow, by our tests."], "caution": "Some of these results are doubtful; see the notes after them.", "structure": {"cell": {"a": 5.764, "c": 10.745}, "sites": [["Cd", "2a", 0, 0, 0], ["Ga", "2b", 0, 0, 0.5], ["Ga", "2c", 0, 0.5, 0.25], ["Se", "8g", 0.2399, 0.2251, 0.3611]], "relaxed_in": "r²SCAN+rVV10", "starting_structure": "a measured one from the Crystallography Open Database"}, "values": {"net_doping_per_cm3": [1e+18, 1e+19, 1e+20, 1e+21], "seebeck_coefficient_microvolt_per_K": {"300 K": [-271, -105, -28, null], "600 K": [-362, -177, -57, null], "900 K": [-418, -228, -87, null]}, "seebeck_coefficient_with_scattering_by_density_of_states_microvolt_per_K": {"300 K": [-220, -68, -8, null], "600 K": [-306, -126, -18, null], "900 K": [-358, -169, -30, null]}, "seebeck_coefficient_by_axis_microvolt_per_K": {"a": {"300 K": [-271, -105, -28, null], "600 K": [-362, -177, -56, null], "900 K": [-418, -228, -87, null]}, "c": {"300 K": [-270, -105, -28, null], "600 K": [-362, -177, -57, null], "900 K": [-419, -229, -88, null]}}, "conductivity_over_relaxation_time_1e18_per_ohm_m_s": {"300 K": [0.16, 1.5, 11, null], "600 K": [0.14, 1.4, 11, null], "900 K": [0.13, 1.3, 10, null]}, "conductivity_over_relaxation_time_by_axis_1e18_per_ohm_m_s": {"a": {"300 K": [0.17, 1.6, 12, null], "600 K": [0.16, 1.5, 12, null], "900 K": [0.15, 1.4, 12, null]}, "c": {"300 K": [0.12, 1.1, 8.5, null], "600 K": [0.11, 1.1, 8.3, null], "900 K": [0.1, 1.0, 8.0, null]}}, "fermi_level_above_the_conduction_band_bottom_eV": {"300 K": [-0.01, 0.09, 0.37, null], "600 K": [-0.09, 0.06, 0.36, null], "900 K": [-0.18, 0.02, 0.34, null]}, "conductivity_mass_in_electron_masses": {"300 K": [0.18, 0.19, 0.26, null], "600 K": [0.19, 0.2, 0.26, null], "900 K": [0.21, 0.22, 0.27, null]}, "seebeck_mass_in_electron_masses": {"300 K": [0.17, 0.18, 0.2, null], "600 K": [0.18, 0.18, 0.21, null], "900 K": [0.19, 0.19, 0.22, null]}, "highest_power_factor_over_relaxation_time_1e10_W_per_m_K2_s": {"300 K": 1.7, "600 K": 4.6, "900 K": 8.5}, "doping_at_that_power_factor_per_cm3": {"300 K": 6e+18, "600 K": 2e+19, "900 K": 2e+20}, "seebeck_coefficient_at_that_power_factor_microvolt_per_K": {"300 K": -135, "600 K": -136, "900 K": -70}, "with_a_coefficient_of_at_least_100_microvolt_per_K": {"highest_power_factor_over_relaxation_time_1e10_W_per_m_K2_s": {"900 K": 8.2}, "doping_at_that_power_factor_per_cm3": {"900 K": 4e+19}, "seebeck_coefficient_at_that_power_factor_microvolt_per_K": {"900 K": -132}}, "gap_of_these_bands_eV": 1.87}, "ground_state": {"method": "r²SCAN+rVV10", "program": "dft", "energy_above_hull_meV_per_atom": 0, "magnetic_order": "none"}, "notes_on_the_results": {"notes": ["The bands have a gap of 1.87 eV, against a gap of 2.00 eV without spin–orbit coupling.", "Within 0.3 eV of their bottom, the conduction bands have minima at Γ (one valley).", "A null Seebeck coefficient at one doping is where the Fermi level would lie over 0.5 eV beyond the gap, which wasn't calculated.", "The highest power factor is sought among the dopings of 10¹⁷ to 10²¹ per cm³ that give the coefficient the carriers' own sign, and leave the Fermi level within 0.5 eV of the gap. At 900 K it is still rising at one of those limits. At 900 K its coefficient is under 100 μV/K in size, so the carriers' own conduction of heat would leave a poor thermoelectric.", "The remaining notes are on the crystal's structure and ground state.", "Only estimates put some other structures of this formula higher, so one may still be lower. They rest partly on a stored DFT result in the DFT code's r²SCAN+D4, shifted by a fit to the scale of the DFT code's r²SCAN+rVV10, and partly on a structure that a learned potential relaxed, and DFT didn't."]}, "run_times": {"this_property": ["r²SCAN single point, 2 runs (7 atoms): 7 s (4×4×4 k-mesh) and 13 s (245 k-points) on 4 vCPUs (AMD EPYC).", "r²SCAN single point with band energies, 2 runs (7 atoms, 4×4×4 k-mesh): 8 s (bands at 3 k-points) and 12 s (bands at 62 k-points) on 4 vCPUs (AMD EPYC).", "r²SCAN+SOC single point with band energies, 3 runs (7 atoms, 4×4×4 k-mesh): from 13 s (bands at 39 k-points) to 28 s (bands at 98 k-points) on 16 vCPUs (AMD EPYC), summing to 60 s.", "r²SCAN+SOC single point with band energies (7 atoms, 4×4×4 k-mesh, bands at 3 k-points): 17 s on 4 vCPUs (AMD EPYC).", "BoltzTraP2, band interpolation and Boltzmann transport (7 atoms, 12 bands, 206 irreducible k-points): 12 s on 4 vCPUs (AMD EPYC).", "BoltzTraP2, band interpolation and search for valleys (7 atoms, 12 bands, 206 irreducible k-points): 8 s on 4 vCPUs (AMD EPYC).", "Together these used 21 vCPU-minutes."]}}